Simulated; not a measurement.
{"formula": "V4Mn3Ir", "space_group": "Pmmm", "property": "electric field gradients and quadrupole couplings", "method": {"name": "r²SCAN", "program": "dft", "known_error": "These runs use the DFT code's usual PAW data, as the ground state did."}, "notes": ["The gradients are for atoms at rest. Vzz is the tensor's principal value of largest size. A coupling is the size of eQVzz/h, for the isotope's tabulated quadrupole moment Q (Stone, IAEA, INDC(NDS)-0833, 2021). A site's number counts its element's sites in the structure's order.", "Spin–orbit coupling is left out, which can move the gradients at and beside Ir. In our tests it moved some heavy elements' by next to nothing, and Bi's in Bi₂Se₃ by over half.", "The gradients are those of the magnetic state, whose order, uneven filling of the orbitals or slight distortion can give a site a gradient or an asymmetry that the structure's symmetry forbids. Where it makes a site's atoms differ, the largest is given. An NQR line leaves out the hyperfine field of that order, which would split it.", "The remaining notes are on the crystal's structure and ground state.", "r²SCAN can give a metal moments that are too large, or that the real one lacks, and can choose the wrong order.", "r²SCAN's large moments on V or Mn made several metals' volumes over 5% too large in our tests."], "caution": "Some of these results are doubtful; see the notes after them.", "structure": {"cell": {"a": 2.978, "b": 4.287, "c": 8.571}, "sites": [["V", "1a", 0, 0, 0], ["V", "1c", 0, 0, 0.5], ["V", "2r", 0, 0.5, 0.2477], ["Mn", "1f", 0.5, 0.5, 0], ["Mn", "2s", 0.5, 0, 0.2485], ["Ir", "1h", 0.5, 0.5, 0.5]], "relaxed_in": "r²SCAN", "starting_structure": "a calculated one from the Alexandria database"}, "values": {"sites": {"V1": {"Vzz_1e21_V_per_m2": -0.58, "asymmetry": 0.24, "isotope": "51V", "quadrupole_coupling_size_MHz": 0.733, "highest_NQR_line_MHz": 0.156}, "V2": {"Vzz_1e21_V_per_m2": 1.16, "asymmetry": 0.2, "isotope": "51V", "quadrupole_coupling_size_MHz": 1.46, "highest_NQR_line_MHz": 0.313}, "V3": {"Vzz_1e21_V_per_m2": -0.41, "asymmetry": 0.82, "isotope": "51V", "quadrupole_coupling_size_MHz": 0.521, "highest_NQR_line_MHz": 0.104}, "Mn1": {"Vzz_1e21_V_per_m2": 0.22, "asymmetry": 0.06, "isotope": "55Mn", "quadrupole_coupling_size_MHz": 1.73, "highest_NQR_line_MHz": 0.518}, "Mn2": {"Vzz_1e21_V_per_m2": -0.76, "asymmetry": 0.02, "isotope": "55Mn", "quadrupole_coupling_size_MHz": 6.07, "highest_NQR_line_MHz": 1.82}, "Ir": {"Vzz_1e21_V_per_m2": 10.2, "asymmetry": 0.49, "Vzz_axis": "along a", "isotope": "191Ir", "quadrupole_coupling_size_MHz": 202, "highest_NQR_line_MHz": 105}}}, "ground_state": {"method": "r²SCAN", "program": "dft", "energy_above_hull_meV_per_atom": 65, "magnetic_order": "ferrimagnetic"}, "notes_on_the_results": {"notes": ["By Löwdin's projections in the DFT code, Ir's d orbitals hold 7.98 electrons, and dxy + dx²−y² − (dxz + dyz)/2 − dz² is +0.08, with z along the axis of Vzz. These counts move charge from anions to cations, so they compare only between sites with like neighbours, and to about 0.03 electron. A positive imbalance makes Vzz more positive, but uneven p orbitals, which aren't counted, often outweigh it.", "The gradient at Ir is less sure than the known error says.", "At V1, V2, V3, Mn1 and Mn2, a coarser mesh of k-points may change the gradient by up to a quarter, or by 0.04 × 10²¹ V/m² where it is small.", "Where the asymmetry is near 1, Vzz's sign and axis say little."]}, "run_times": {"this_property": ["r²SCAN single point with electric field gradients (8 atoms, 3,528 k-points, spin-polarised): 62 s on 16 vCPUs (Intel Xeon).", "r²SCAN single point with electric field gradients on a coarser k-mesh as a check (8 atoms, 1,728 k-points, spin-polarised): 96 s on 16 vCPUs (Intel Xeon).", "r²SCAN single point (8 atoms, 768 k-points, spin-polarised): 38 s on 16 vCPUs (AMD EPYC).", "Together these used 52 vCPU-minutes."]}}